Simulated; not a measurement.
{"formula": "CuI2Cl", "space_group": "P2_1/m", "property": "orbital make-up of the electronic states", "method": {"name": "r²SCAN+rVV10, with Löwdin's projections of the states", "program": "our DFT code", "known_error": "In our tests on 61 crystals, our DFT code and VASP agreed within 0.05 eV on a centre and 1 point on a share nine times in ten, but another choice of orbitals often changes a share by 10 to 60% of itself, and typically moves a centre by 0.1 eV, or by 0.3 for an early metal's d and 0.7 for a metal's p."}, "notes": ["Our DFT code projects the states on free atoms' orbitals, made orthogonal by Löwdin's method, and our own script averages over energy, so counts and shares are approximate.", "A shell's centre is the mean energy of the middle 80% of its filled states, over all its element's atoms, and its marks are the means around their 10% and 90% points. Its count includes its share of the bonds, so a formally empty shell has one too.", "Energies are from the valence-band top, and states are counted down to −12 eV, or −17 for I 5p and Cl 3p. A shell may have gaps between its marks, so its centre is a mean and needn't be a level. Weight in a distant band can pull a mark far out, and the centre too.", "The shares of the highest filled and the lowest empty state are means over any states that are degenerate with them. Those within 0.3 eV can differ, since a flatter band nearby can outweigh that state.", "The rest of the states lies in shells that aren't named, such as most elements' outer s, or in no orbital, as between the atoms. Most metals' empty p shells aren't projected on, so their neighbours' counts and shares take in part of that weight.", "These states are calculated without spin–orbit coupling, which would split I 5p.", "The remaining notes are on the crystal's structure and ground state.", "r²SCAN binds monovalent Cu in halides too weakly against divalent Cu and the metal, by 0.3 to 0.5 eV for each Cu atom in our tests against measurement. So it makes the real CuCl, CuBr and CuI unstable, and halides with less Cu too stable."], "caution": "The crystal's structure or ground state is in some doubt; see the notes after the results.", "structure": {"cell": {"a": 3.99, "b": 12.019, "c": 5.002, "beta": 101.77}, "sites": [["Cu", "2e", 0.0881, 0.25, 0.3723], ["I", "4f", 0.1696, 0.0798, 0.6817], ["Cl", "2e", 0.5349, 0.25, 0.1238]], "relaxed_in": "r²SCAN+rVV10", "starting_structure": "a calculated one from the Alexandria database"}, "values": {"filled_shells": {"Cu 3d": {"electrons_per_atom": 9.8, "centre_eV": -1.31, "lower_mark_eV": -3.2, "upper_mark_eV": -0.5}, "I 5p": {"electrons_per_atom": 5.0, "centre_eV": -3.1, "lower_mark_eV": -5.3, "upper_mark_eV": -0.8}, "Cl 3p": {"electrons_per_atom": 5.6, "centre_eV": -3.76, "lower_mark_eV": -5.3, "upper_mark_eV": -1.2}}, "shares_within_0.3_eV_of_the_valence_band_top_percent": {"Cu 3d": 56, "I 5p": 27, "Cl 3p": 15, "the rest": 2}, "shares_within_0.3_eV_of_the_conduction_band_bottom_percent": {"I 5p": 79, "Cu 3d": 8, "Cl 3p": 7, "the rest": 6}, "shares_of_the_highest_filled_state_percent": {"Cu 3d": 56, "I 5p": 21, "Cl 3p": 21, "the rest": 2}, "shares_of_the_lowest_empty_state_percent": {"I 5p": 80, "Cu 3d": 9, "Cl 3p": 5, "the rest": 6}}, "ground_state": {"method": "r²SCAN+rVV10", "program": "our DFT code", "energy_above_hull_meV_per_atom": 68, "magnetic_order": "none"}, "notes_on_the_results": {"notes": ["The remaining notes are on the crystal's structure and ground state.", "The crystal's relaxation moved far from the starting structure.", "At its size, the gap in r²SCAN+rVV10 is typically 20 to 40% too narrow, by our tests, and can be under half the real one."]}, "run_times": {"this_property": ["Our DFT code, r²SCAN+rVV10 single point with density of states (8 atoms, 144 k-points, 840-point k-mesh for the density of states): 44 s on 16 vCPUs (Intel Xeon)."]}}